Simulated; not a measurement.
{"material": "amorphous ZrO₂", "defect": "Be in place of Zr", "method": "These results are calculated by density functional theory, in the hybrid HSE06 unless a key names another functional. The film is modelled by 6 periodic cells, with no surface, which were chosen from 12 for a low energy and a wide gap. First the learned potential PET-MAD-S 1.6 quenched them from the melt at about 70 K/ps, with springs to keep hot anions from pairing. r²SCAN then aged each by keeping whichever of over 100 local disturbances lowered it, and r²SCAN+rVV10 relaxed it to zero stress. Plain r²SCAN then relaxed its atoms once more. Each site is a random Zr atom of a cell. The film only relaxes about the defect, and isn't melted or annealed with it, so an impurity that was there during growth may be bonded otherwise. Our plane-wave PAW DFT code relaxed each charge at fixed volume and spin, first in r²SCAN (500 eV) from distorted starts and from the neighbouring charges' structures, and then in HSE06 (450 eV) from the best of those, at Γ. Spin–orbit coupling and zero-point motion are left out. Charged cells have Kumagai and Oba's correction, and vertical levels that of Gake et al., both in our own code, with the film's dielectric constants from perturbation theory in r²SCAN, at Γ in one to three of its cells.", "known_error": "In our tests, mostly on vacancies, H and main-group guests in oxides and nitrides, a site's thermodynamic level in HSE06 moved by 0.05 eV in VASP at the same structures (root mean square), by 0.2 in a cell four times as large, and by 0.2 with 60% more starts, which moved a mean of six sites by 0.1. Most hardly moved, and a few by 1 eV or more. Those starts moved HSE06's vertical levels by 0.4 eV, and formation energies in both HSE06 and r²SCAN by 0.2, apart from two sites in Si₃N₄. Where we compared them, HSE06's gaps of such cells lay from about 1.5 eV under measured ones (SiO₂ and AlN) to about 1 over (Nb₂O₅), so whether a level near an edge is in a real film's gap isn't settled.", "check_against_measurements": "In HSE06, eleven vertical levels in amorphous oxides were 0.9 eV from measured absorption, photoemission and detrapping energies (root mean square), which misses our bar of 0.6, though an absorption also has the attraction that these leave out. The error in a change was 1.2 eV, against 2.1 for predicting none. HSE06's thermodynamic levels in two silicate glasses failed against redox potentials in melts: under 80% of pairs were in order, and changes were worse than predicting none. A melt compensates each charge and these cells don't, and the errors follow the defect's charge, by about 1 eV for each unit.", "definitions": "A level is the Fermi level at which two relaxed charges are equal in energy, whatever barrier lies between them. A vertical level keeps the atoms of its first charge, and has no attraction between electron and hole. Each method's edges are its own highest filled and lowest empty levels of the same cell with nothing added. They can be tail states, and they and the film's own traps can lie on the miscoordinated atoms that a fast quench leaves. U is the level at which a charge gains an electron less that at which it loses one. It is given only at sites where every carrier is on or beside the defect, and the spin on the Be changes in both steps with no bond between anions made or broken, so its mean needn't be the difference of the mean levels. A carrier counts as spread if under about half of it lies in a sphere of 15 atoms' volume. So small a cell can't hold a shallow, hydrogen-like state. A state with no unpaired electron is spin-restricted. Each method has its own state of each charge, which is the lowest that it found, except that one with a spread carrier has to be 0.7 eV lower to count, and one with a carrier trapped elsewhere 0.5 eV. Charges that weren't tried can be lower, as the film itself can trap further carriers. A bond is any contact within 0.45 Å of the covalent radii's sum that no third atom bridges at over 80°. Formation energies have the Fermi level at the method's own valence edge, and exchange atoms with hcp Be and ω-Zr. They leave out what the glass itself gained, where undoing the defect shows a gain. If the Be held all the change, its formal valence would be the charge plus 4.", "charges_tried": ["0", "−1", "−2"], "sites": 6, "levels": [{"charges": "0/−1", "above_valence_edge_in_hse06_ev": {"mean": 2.01, "standard_deviation": 0.19, "sites": 6}, "below_conduction_edge_in_hse06_ev": {"mean": 3.2, "standard_deviation": 0.18, "sites": 6}, "above_valence_edge_by_site_in_hse06_ev": [1.96, 2.07, 1.83, 1.88, 1.95, 2.36], "above_valence_edge_where_all_carriers_are_on_or_beside_the_defect_in_hse06_ev": {"mean": 1.92, "standard_deviation": 0.05, "sites": 2}, "above_valence_edge_in_r2scan_ev": {"mean": 1.19, "standard_deviation": 0.2, "sites": 6}, "notes_on_hse06": ["At 3 of the 6 sites a carrier lies mainly on the film's atoms beyond the defect's first neighbours at charge 0 and −1, in a trap that the film has anyway or that the defect made.", "At 2 of the 6 sites the spin changes on the atoms beside the Be, and hardly on the Be itself.", "At 1 of the 6 sites a carrier lies mainly on the film's atoms beyond the defect's first neighbours at charge −1, in a trap that the film has anyway or that the defect made."]}, {"charges": "−1/−2", "above_valence_edge_in_hse06_ev": {"mean": 1.18, "standard_deviation": 0.17, "sites": 6}, "below_conduction_edge_in_hse06_ev": {"mean": 4.03, "standard_deviation": 0.13, "sites": 6}, "above_valence_edge_by_site_in_hse06_ev": [1.06, 1.26, 1.18, 0.93, 1.26, 1.4], "above_valence_edge_where_all_carriers_are_on_or_beside_the_defect_in_hse06_ev": {"mean": 1.0, "standard_deviation": 0.09, "sites": 2}, "above_valence_edge_in_r2scan_ev": {"mean": 0.36, "standard_deviation": 0.25, "sites": 6}, "notes_on_hse06": ["At 4 of the 6 sites a carrier lies mainly on the film's atoms beyond the defect's first neighbours at charge −1, in a trap that the film has anyway or that the defect made.", "At 2 of the 6 sites the spin changes on the atoms beside the Be, and hardly on the Be itself."]}, {"charges": "0/−2", "above_valence_edge_in_hse06_ev": {"mean": 1.6, "standard_deviation": 0.17, "sites": 6}, "below_conduction_edge_in_hse06_ev": {"mean": 3.61, "standard_deviation": 0.14, "sites": 6}, "above_valence_edge_by_site_in_hse06_ev": [1.51, 1.67, 1.5, 1.41, 1.61, 1.88], "above_valence_edge_where_all_carriers_are_on_or_beside_the_defect_in_hse06_ev": {"mean": 1.53, "standard_deviation": 0.13, "sites": 3}, "above_valence_edge_in_r2scan_ev": {"mean": 0.77, "standard_deviation": 0.18, "sites": 6}, "notes_on_hse06": ["At 3 of the 6 sites a carrier lies mainly on the film's atoms beyond the defect's first neighbours at charge 0, in a trap that the film has anyway or that the defect made."]}], "vertical_levels": [{"from_charge": "−1", "to_charge": "−2", "above_valence_edge_in_hse06_ev": {"mean": 2.69, "standard_deviation": 0.07, "sites": 2}, "below_conduction_edge_in_hse06_ev": {"mean": 2.44, "standard_deviation": 0.14, "sites": 2}, "above_valence_edge_by_site_in_hse06_ev": [2.74, null, null, 2.64, null, null], "notes_on_hse06": ["At 4 of the 6 sites there is no value, as a carrier lay away from the defect, the orbital nearest the gap wasn't the defect's, the changed state wasn't found on it, or a calculation failed. The mean leaves such sites out."]}], "states_in_hse06": [{"charge": "0", "sites_by_where_its_carriers_lie": {"on or beside the defect": 3, "some trapped elsewhere in the film": 3}, "sites_where_it_is_the_lowest_of_the_charges_tried_somewhere_in_the_gap": 6, "sites_by_unpaired_electrons": {"0": 6}, "sites_with_a_new_bond_between_anions": {"O–O": 6}, "the_guests_spin_and_bonds_are_of": "the 3 of these sites with no carrier elsewhere", "bonds_of_the_added_Be": {"O": {"mean_number": 3.7, "mean_length_angstrom": 1.62}}, "formation_energy_in_r2scan_ev": {"mean": 6.95, "standard_deviation": 0.51, "sites": 6}}, {"charge": "−1", "sites_by_where_its_carriers_lie": {"some trapped elsewhere in the film": 4, "on or beside the defect": 2}, "sites_where_it_is_the_lowest_of_the_charges_tried_somewhere_in_the_gap": 0, "sites_by_unpaired_electrons": {"1": 6}, "sites_by_element_with_most_spin": {"O": 6}, "the_guests_spin_and_bonds_are_of": "the 2 of these sites with no carrier elsewhere", "spin_on_the_added_Be_where_the_state_has_unpaired_electrons": {"mean": 0.0, "standard_deviation": 0.0, "sites": 2}, "bonds_of_the_added_Be": {"O": {"mean_number": 3.0, "mean_length_angstrom": 1.55}}, "formation_energy_in_r2scan_ev": {"mean": 8.14, "standard_deviation": 0.6, "sites": 6}}, {"charge": "−2", "sites_where_it_is_the_lowest_of_the_charges_tried_somewhere_in_the_gap": 6, "sites_by_unpaired_electrons": {"0": 6}, "bonds_of_the_added_Be": {"O": {"mean_number": 3.0, "mean_length_angstrom": 1.57}}, "formation_energy_in_r2scan_ev": {"mean": 8.5, "standard_deviation": 0.66, "sites": 6}}], "film": {"cells": 6, "atoms_in_a_cell": {"O": 72, "Zr": 36}, "atoms_of_all_its_cells_by_number_of_bonds_in_r2scan": {"O": {"2": 12, "3": 262, "4": 156, "5": 2}, "Zr": {"5": 6, "6": 79, "7": 109, "8": 21, "9": 1}}, "density_in_r2scan_rvv10_g_per_cm3": 5.51, "static_dielectric_constant_in_r2scan": 21.55, "electronic_dielectric_constant_in_r2scan": 4.72, "gap_in_hse06_ev": 5.21, "gap_in_r2scan_ev": 4.05, "cells_found_to_trap_one_hole_stably_with_nothing_added_in_hse06": "6 of 6", "level_of_that_hole_above_valence_edge_in_hse06_ev": {"mean": 0.97, "standard_deviation": 0.06, "sites": 6}, "cells_found_to_trap_one_electron_stably_with_nothing_added_in_hse06": "6 of 6", "level_of_that_electron_above_valence_edge_in_hse06_ev": {"mean": 4.61, "standard_deviation": 0.12, "sites": 6}}, "run_times": ["a batch of r²SCAN relaxations in our DFT code, 112 runs (108 atoms): 10 to 543 s each on 16 vCPUs (AMD EPYC).", "a batch of HSE06 relaxations in our DFT code, 46 runs (108 atoms): 42 to 1,278 s each on 16 vCPUs (AMD EPYC).", "a batch of HSE06 single points in our DFT code, 2 runs (108 atoms): 37 to 39 s each on 16 vCPUs (AMD EPYC)."]}